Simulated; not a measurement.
{"property": "formation energy and charge levels of a defect in a 2D semiconductor or insulator", "host": "monolayer WSSe (Janus 2H)", "formula": "WSSe", "defect": "Hf on a site of W", "symbol": "Hf_W", "series": ["Atoms on a site of W, in monolayer WSSe, with what is put in changing", "Monolayers with Hf on the site of a cation, with the host changing"], "method": "Plane-wave PAW DFT in our DFT code, on a free-standing monolayer that repeats only in its plane, with no symmetry and no vibrations. r²SCAN+rVV10 made 63 rough relaxations in a cell of 48 sites at one k-point, from different sites, remade bonds, random moves and net spins, and from the lowest neutral shapes among 120 relaxations in a learned potential. The search had no starts from the learned potential PET-MAD. In 3,051 other cases its starts gave a neutral form over 0.1 eV (4% of a typical gap) below the other first starts' in 1.0%, and such a form of another defect in 2.4%. That test covered only neutral states. r²SCAN+rVV10 relaxed the lowest few at each charge in the main cell of 108 sites at Γ, and HSE06, which has no dispersion here, relaxed the lowest few of those, and each charge's shape at the next. r²SCAN+rVV10 also tried HSE06's lowest. rev-vdW-DF2 relaxed only r²SCAN+rVV10's lowest, or failing that HSE06's. Each of these three functionals has its own lattice, which is held. Forces were brought under 0.025 eV/Å. The charges from −2 to +2 were tried. The screened hybrid is a single point on HSE06's structure. It is r²SCAN with a share of exact exchange that follows the sheet's calculated screening, from 7% at short range to 100% at long range. Spin–orbit coupling is only in the values that name it, which are single points with any moment along the normal. Each listed charge's lowest state in the main cell was tested by our DFT code's search for lower electronic states. A charged cell is corrected to a lone defect by our own form of the dielectric-slab correction (after Komsa and others, Phys. Rev. X 4, 031044), with r²SCAN+rVV10's static polarisabilities and the far atoms' potentials.", "lab_check_and_known_error": "This kind missed its lab check for levels, sites and ionisation energies, and passed it for the type of doping. The levels were measured by tunnelling in Mo and W dichalcogenides on substrates, while these sheets are free, and are themselves uncertain by 0.1 to 0.35 eV. With spin–orbit shifts added, HSE06's one-electron levels missed 21 measured depths by 0.30 eV on average (14% of the gap, against a mark of 10%), mostly by being shallower, and ordered 87% of clearly different pairs rightly. Its charge transition levels missed 12 by 0.29 eV (15%), the screened hybrid's by 0.27 (14%), and both ordered only 55% rightly. HSE06 had the measured type of doping in 24 of 26 cases, and the site, shape or spin in 10 of 14, some of them measured on thicker crystals, and two hosts' ionisation energies missed by 3% on average. Before doubtful measurements were set aside those were 25 of 29, 10 of 15 and, for three hosts, 6%. No formation energy was checked against a measurement. In r²SCAN+rVV10, and mostly in Mo and W dichalcogenides, a cell about twice as large moved formation energies and levels by 0.02 eV on average (under 1% of the mean energy or gap), though a shallow carrier's can move by 0.2. In that functional VASP repeated 49 formation energies to 0.02 eV on average (0.7% of their mean size), and 99 levels to under 0.01 eV (0.3% of the gap). In 59 cases from across this kind, a search with three times the starts found an HSE06 state that was over 0.1 eV lower (4% of a typical gap) at 10 of 195 charges, by up to 0.85 eV, though at none in a Mo or W dichalcogenide.", "definitions": "A defect counts as named while its guests stay near their sites and no other atom leaves its own by most of a bond. Other defects of the same atoms, such as swaps, weren't searched in full. Charge transition levels are thermodynamic, between the lowest shapes and spins found at each charge, and include the weakly screened energy of charging a sheet in vacuum. Of the band gaps, only the screened hybrid's and G₀W₀'s have that energy too, so a level just beyond another method's edge (a negative depth) can be inside a free sheet's gap. The screened hybrid's depths can be a few tenths of an eV too large, as its gap is mostly wider than G₀W₀'s and lacks spin–orbit coupling. A substrate or a dielectric would narrow the gap, and make donors and acceptors shallower. A carrier spreads over the cell if its mean weight on the outer half of the atoms is over 60% of that on all. A charge that is only such a carrier isn't counted, and a method that doesn't hold a charge has no value for its levels. A defect that is positive at mid-gap acts as a donor, and one that is negative as an acceptor, while a neutral one may still be a deep trap. There two charges are given where a level lies within 0.1 eV, and a neutral defect's spread carrier counts as given up. The screening length is 2π times the in-plane polarisability. One-electron levels are Kohn–Sham eigenvalues above that method's valence band, aligned by the far atoms with no charge correction. They're among the ten bands on either side of the last filled one, less those that spread over the cell. Without spin or spin–orbit coupling each holds two electrons. HSE06's solid reservoirs have r²SCAN+rVV10's cells, which are scaled to its own minimum unless they hold layers, chains or molecules. In a limit that is rich in one of the host's elements, the monolayer sets the other's, and no further compound is considered. A method in which the monolayer is unstable against its elements has no such limits. Heights count from the bent sheet, and nearest atoms are in Å from the defect's middle, with z along the normal. Moments are Hirshfeld's. A small v is a vacancy.", "notes": ["Hf_W(+1) has another spin within 0.05 eV in HSE06, so its spin is undecided.", "Hf_W(0) has another spin within 0.05 eV in HSE06, so its spin is undecided.", "Hf_W(0) has opposed moments in HSE06, which favours them, so it may be a broken-symmetry stand-in for the true spin state. Its largest moment is 0.3 μB there, and 0.2 in r²SCAN+rVV10.", "In HSE06 the level to the charge +2 lies well inside the valence band, and isn't listed."], "host_values": {"vacuum": "Energies count from the mean of the two faces' vacuum levels. In HSE06 that of the S face, at positive z, lies 0.74 eV above the Se face's.", "lattice_constants_Å": {"HSE06": [3.222], "r²SCAN+rVV10": [3.234], "rev-vdW-DF2": [3.238]}, "bonds_in_HSE06_Å": {"W–S": [2.41], "W–Se": [2.52]}, "band_gap_eV": {"HSE06": 2.24, "screened hybrid": 2.76, "r²SCAN+rVV10": 1.85, "rev-vdW-DF2": 1.74, "r²SCAN+rVV10 with spin–orbit coupling": 1.58, "G₀W₀ from r²SCAN, on HSE06's structure": 2.54}, "valence_band_from_the_vacuum_eV": {"HSE06": -5.82, "screened hybrid": -6.12, "r²SCAN+rVV10": -5.67, "rev-vdW-DF2": -5.64, "r²SCAN+rVV10 with spin–orbit coupling": -5.43}, "static_screening_length_in_r²SCAN+rVV10_Å": 41.2, "formation_energy_eV_per_formula_unit": {"HSE06": -2.31, "r²SCAN+rVV10": -2.05, "rev-vdW-DF2": -1.95}}, "formation_energy_when_neutral_eV": {"from hcp Hf and bcc W": {"HSE06": -0.6, "r²SCAN+rVV10": -0.87, "rev-vdW-DF2": -0.61}}, "charge_with_the_Fermi_level_at_mid_gap": {"HSE06": "-1", "screened hybrid": "-1", "r²SCAN+rVV10": "-1", "rev-vdW-DF2": "-1"}, "charges_stable_within_the_gap": {"HSE06": [0, -1, -2], "screened hybrid": [1, 0, -1, -2]}, "charge_transition_levels": [{"transition": "(+1/0)", "from_the_vacuum_eV": {"HSE06": -5.87, "screened hybrid": -5.88, "r²SCAN+rVV10": -5.83, "rev-vdW-DF2": -5.87, "r²SCAN+rVV10 with spin–orbit coupling": -5.68}, "above_the_valence_band_eV": {"HSE06": -0.06, "screened hybrid": 0.24, "r²SCAN+rVV10": -0.17, "rev-vdW-DF2": -0.23, "r²SCAN+rVV10 with spin–orbit coupling": -0.25}, "below_the_conduction_band_eV": {"HSE06": 2.29, "screened hybrid": 2.53, "r²SCAN+rVV10": 2.02, "rev-vdW-DF2": 1.98, "r²SCAN+rVV10 with spin–orbit coupling": 1.83}}, {"transition": "(0/-1)", "from_the_vacuum_eV": {"HSE06": -4.99, "screened hybrid": -5.0, "r²SCAN+rVV10": -4.98, "rev-vdW-DF2": -5.04, "r²SCAN+rVV10 with spin–orbit coupling": -4.92}, "above_the_valence_band_eV": {"HSE06": 0.82, "screened hybrid": 1.11, "r²SCAN+rVV10": 0.68, "rev-vdW-DF2": 0.6, "r²SCAN+rVV10 with spin–orbit coupling": 0.51}, "below_the_conduction_band_eV": {"HSE06": 1.42, "screened hybrid": 1.65, "r²SCAN+rVV10": 1.17, "rev-vdW-DF2": 1.14, "r²SCAN+rVV10 with spin–orbit coupling": 1.07}}, {"transition": "(-1/-2)", "from_the_vacuum_eV": {"HSE06": -4.05, "screened hybrid": -4.06, "r²SCAN+rVV10": -4.02, "rev-vdW-DF2": -4.07, "r²SCAN+rVV10 with spin–orbit coupling": -4.0}, "above_the_valence_band_eV": {"HSE06": 1.76, "screened hybrid": 2.06, "r²SCAN+rVV10": 1.65, "rev-vdW-DF2": 1.57, "r²SCAN+rVV10 with spin–orbit coupling": 1.43}, "below_the_conduction_band_eV": {"HSE06": 0.48, "screened hybrid": 0.71, "r²SCAN+rVV10": 0.2, "rev-vdW-DF2": 0.17, "r²SCAN+rVV10 with spin–orbit coupling": 0.15}}], "agreement_of_the_methods": "HSE06, r²SCAN+rVV10 and rev-vdW-DF2 agree on the sign of the formation energy from the elements, and span 0.27 eV, or 31% of the largest. HSE06, screened hybrid, r²SCAN+rVV10 and rev-vdW-DF2 agree on its charge at mid-gap. From the vacuum, the 4 functionals' (+1/0) levels span 0.05 eV, or 2% of HSE06's gap. From the vacuum, the 4 functionals' (0/-1) levels span 0.06 eV, or 3% of HSE06's gap. From the vacuum, the 4 functionals' (-1/-2) levels span 0.05 eV, or 2% of HSE06's gap.", "states": [{"charge": 1, "method": "HSE06", "net_spin_μB": 1, "structure": "One Hf lies 0.12 Å along the normal from a site of W, with 3 S at 2.49 Å, 3 Se at 2.64 Å and 6 W at 3.32 Å.", "largest_moments_μB": ["W 0.29", "W 0.29", "W -0.27", "W -0.27", "W 0.26", "W 0.26", "Hf 0.10"], "Bader_charges_e": ["Hf +1.97"], "one_electron_levels_in_the_gap_eV": {"HSE06": ["0.58: up, empty, 55% on W, 22% on S, 14% on Se, 10% on Hf", "2.03: up, empty, 73% on W, 13% on S, 13% on Se", "0.49: down, empty, 60% on W, 16% on S, 15% on Se, 8% on Hf", "0.69: down, empty, 52% on W, 24% on S, 14% on Se, 11% on Hf"], "r²SCAN+rVV10 with spin–orbit coupling": ["0.09: empty", "0.14: empty", "0.25: empty"]}, "charge_correction_eV": 0.73, "nearest_atoms": ["Hf 0.00 0.00 0.25", "S 1.75 -1.01 1.70", "S -0.01 2.03 1.70", "S -1.76 -1.01 1.70", "Se -0.01 1.94 -1.54", "Se -1.68 -0.97 -1.54", "Se 1.67 -0.97 -1.54", "W -1.64 2.89 0.14", "W -3.32 -0.03 0.14", "W 1.62 2.90 0.14", "W -1.70 -2.85 0.14", "W 1.69 -2.86 0.14", "W 3.32 -0.03 0.14"], "next_states_found": [{"higher_by_eV": {"HSE06": 0.0}, "net_spin_μB": 3, "structure": "One Hf lies 0.11 Å along the normal from a site of W, with 3 S at 2.49 Å, 3 Se at 2.64 Å and 6 W at 3.32 Å."}]}, {"charge": 0, "method": "HSE06", "net_spin_μB": 0, "structure": "One Hf lies 0.10 Å along the normal from a site of W, with 3 S at 2.48 (×2) and 2.51 Å, 3 Se at 2.62 (×2) and 2.65 Å and 6 W at 3.25 (×2), 3.31 (×2) and 3.35 (×2) Å.", "largest_moments_μB": ["W -0.31", "W 0.31", "W 0.24", "W -0.24", "W -0.05", "W 0.05"], "Bader_charges_e": ["Hf +1.94"], "one_electron_levels_in_the_gap_eV": {"HSE06": ["0.10: up, filled, 63% on W, 16% on S, 15% on Se, 5% on Hf", "0.72: up, empty, 53% on W, 22% on S, 14% on Se, 10% on Hf", "0.10: down, filled, 63% on W, 16% on S, 15% on Se, 5% on Hf", "0.72: down, empty, 53% on W, 22% on S, 14% on Se, 10% on Hf"], "r²SCAN+rVV10 with spin–orbit coupling": ["0.06 (×2): filled", "0.23 (×2): empty"]}, "nearest_atoms": ["Hf 0.00 0.00 0.22", "S 1.75 -0.97 1.68", "S -1.75 -0.97 1.68", "S 0.00 2.04 1.67", "Se 0.00 1.98 -1.54", "Se 1.68 -0.93 -1.57", "Se -1.68 -0.93 -1.57", "W 1.63 -2.81 0.12", "W -1.63 -2.80 0.12", "W -3.31 0.00 0.13", "W 3.31 0.00 0.13", "W -1.63 2.93 0.13", "W 1.62 2.93 0.13"], "next_states_found": [{"higher_by_eV": {"HSE06": 0.01}, "net_spin_μB": 2, "structure": "One Hf lies 0.09 Å along the normal from a site of W, with 3 S at 2.48 (×2) and 2.51 Å, 3 Se at 2.62 (×2) and 2.65 Å and 6 W at 3.24 (×2), 3.31 (×2) and 3.35 (×2) Å."}]}, {"charge": -1, "method": "HSE06", "net_spin_μB": 1, "structure": "One Hf lies 0.07 Å along the normal and 0.05 Å sideways from a site of W, with 3 S at 2.47 and 2.51 (×2) Å, 3 Se at 2.60 and 2.63 (×2) Å and 6 W at 3.23 (×2), 3.27 (×2) and 3.34 (×2) Å.", "largest_moments_μB": ["W 0.27", "W 0.27", "Hf 0.11", "S 0.05", "W 0.05", "W 0.05", "S 0.05"], "Bader_charges_e": ["Hf +1.92"], "one_electron_levels_in_the_gap_eV": {"HSE06": ["0.16 (×2): up, filled, 64% on W, 16% on Se, 16% on S", "0.27: up, filled, 51% on W, 25% on S, 14% on Se, 10% on Hf", "0.22: down, filled, 64% on W, 16% on Se, 14% on S, 6% on Hf", "0.28: down, filled, 58% on W, 18% on S, 16% on Se, 8% on Hf", "0.91: down, empty, 52% on W, 23% on S, 15% on Se, 10% on Hf"], "r²SCAN+rVV10 with spin–orbit coupling": ["0.08: filled", "0.22: filled", "0.33: empty"]}, "charge_correction_eV": 0.77, "nearest_atoms": ["Hf 0.00 0.00 0.17", "S 1.69 -0.98 1.68", "S -0.05 2.02 1.66", "S -1.77 -0.97 1.66", "Se -0.04 1.96 -1.59", "Se -1.72 -0.94 -1.58", "Se 1.63 -0.94 -1.62", "W 1.59 -2.81 0.10", "W 3.23 0.02 0.10", "W 1.59 2.86 0.11", "W -1.68 -2.81 0.11", "W -1.65 2.90 0.12", "W -3.34 -0.02 0.12"]}, {"charge": -2, "method": "HSE06", "net_spin_μB": 0, "structure": "One Hf lies on a site of W, with 3 S at 2.50 Å, 3 Se at 2.61 Å and 6 W at 3.27 Å.", "Bader_charges_e": ["Hf +1.90"], "one_electron_levels_in_the_gap_eV": {"HSE06": ["0.35 (×2): filled, 60% on W, 18% on Se, 15% on S, 6% on Hf", "0.51: filled, 50% on W, 26% on S, 14% on Se, 11% on Hf"], "r²SCAN+rVV10 with spin–orbit coupling": ["0.30 (×2): filled", "0.34 (×2): filled"]}, "charge_correction_eV": 3.1, "nearest_atoms": ["Hf 0.00 0.00 0.14", "S 0.00 1.97 1.67", "S 1.71 -0.99 1.67", "S -1.71 -0.99 1.67", "Se -1.67 -0.96 -1.62", "Se 0.00 1.93 -1.62", "Se 1.67 -0.96 -1.62", "W -1.63 2.83 0.10", "W 1.64 -2.83 0.10", "W 1.63 2.83 0.10", "W -1.64 -2.83 0.10", "W 3.27 -0.01 0.10", "W -3.27 -0.01 0.10"]}], "run_times": ["r²SCAN+rVV10 single point in our DFT code (48 atoms): 16 s on 4 vCPUs (AMD EPYC).", "r²SCAN+rVV10 rough relaxations of the search, up to eight in turn, in our DFT code, 16 runs (48 atoms): 57 to 1,261 s each on 4 vCPUs (AMD EPYC 9755).", "relaxations with a learned potential, and not DFT (48 atoms): 2 s on one shared H100.", "r²SCAN+rVV10 single point in our DFT code, 7 runs (108 atoms): 33 to 163 s each on 16 vCPUs (AMD EPYC, AMD EPYC 9755, Intel Xeon Platinum 8488C).", "r²SCAN+rVV10 relaxation in our DFT code, 8 runs (108 atoms): 90 to 269 s each on 16 vCPUs (AMD EPYC 9755, Intel Xeon 6975P-C).", "HSE06 single point in our DFT code (108 atoms): 14 s on one H200.", "HSE06 relaxation in our DFT code, 9 runs (108 atoms): 13 to 37 s each on one H100.", "HSE06 search for a lower electronic state in our DFT code, 5 runs (108 atoms): 36 to 98 s each on one H100.", "r²SCAN+rVV10 search for a lower electronic state in our DFT code, 5 runs (108 atoms): 287 to 2,912 s each on 16 vCPUs (AMD EPYC 9755, Intel Xeon 6975P-C).", "screened hybrid single point in our DFT code (108 atoms): 34 s on one H200.", "screened hybrid single point with a search for a lower electronic state in our DFT code, 5 runs (108 atoms): 38 to 98 s each on one H100.", "rev-vdW-DF2 single point in our DFT code (108 atoms): 26 s on 16 vCPUs (AMD EPYC).", "rev-vdW-DF2 relaxation with a search for a lower electronic state in our DFT code, 5 runs (108 atoms): 85 to 471 s each on 16 vCPUs (AMD EPYC 9755, Intel Xeon 6975P-C).", "r²SCAN+rVV10 spin–orbit single point in our DFT code (108 atoms): 15 s on one H200.", "r²SCAN+rVV10 spin–orbit single point with a search for a lower electronic state in our DFT code, 5 runs (108 atoms): 21 to 49 s each on one H100."]}